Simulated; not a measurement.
{"formula": "Zn3Al2Te6", "space_group": "R3", "property": "spin–orbit splittings at the band edges", "method": {"name": "r²SCAN with spin–orbit coupling", "program": "dft", "known_error": "In our tests on 11 semiconductors with no atom heavier than tellurium, r²SCAN's split-off energies were typically 5% under the measured ones (in Carrier and Wei, arXiv:cond-mat/0403409), while its gaps are usually too narrow, and its spin splittings have had only one test against measurement (Sakano et al., arXiv:1205.3005)."}, "notes": ["The bands, and so the gap, were made self-consistent with spin–orbit coupling, with no atom moved.", "Coordinates of k are in the reciprocal axes of the conventional cell.", "The remaining notes are on the crystal's structure and ground state.", "The gap in r²SCAN+rVV10 is typically 20 to 30% too narrow, by our tests.", "With spin–orbit coupling a gap in r²SCAN+rVV10 is usually too narrow, so it needn't be nearer the real one than the gap without."], "structure": {"cell": {"a": 7.369, "c": 20.896}, "sites": [["Zn", "9b", 0.0055, 0.3155, 0], ["Al", "3a", 0, 0, 0.1639], ["Al", "3a", 0, 0, 0.4994], ["Te", "3a", 0, 0, 0.2908], ["Te", "3a", 0, 0, 0.6264], ["Te", "3a", 0, 0, 0.9464], ["Te", "9b", 0.0126, 0.3449, 0.4595]], "relaxed_in": "r²SCAN+rVV10", "starting_structure": "a calculated one, made by putting other elements into a structure from the Materials Project or the Crystallography Open Database and relaxing it with the learned potential PET-OMat"}, "values": {"r²SCAN_gap_without_the_coupling_eV": 2.18, "r²SCAN_gap_with_the_coupling_eV": 1.9, "valence_top_at": "near k = (0.02, 0.02, 0)", "conduction_bottom_at": "near k = (0.55, −0.1, 0.09)", "valence_spin_splitting_meV": 5, "conduction_spin_splitting_meV": 13}, "ground_state": {"method": "r²SCAN+rVV10", "program": "dft", "energy_above_hull_meV_per_atom": 19, "magnetic_order": "none"}, "notes_on_the_results": {"notes": ["Without the coupling, neither edge is a threefold level that lies clear of the other bands, so no split-off energy is given.", "Spins at the valence edge: the band's two branches lie 5.5 meV apart. The edge lies 0.036 Å⁻¹ from Γ, where time reversal makes them meet, and 6.3 meV higher than the band there. That is more than the splitting, so the edge has been moved by something else, and no linear coefficient describes it.", "Spins at the conduction edge: the band's two branches lie 13 meV apart. The edge lies 0.151 Å⁻¹ from the zone-boundary point k = (0.5, 0, 0.5), where time reversal makes them meet, and 129 meV lower than the band there. That is more than the splitting, so the edge has been moved by something else, and no linear coefficient describes it. Close to that point the band's branches part by 2αk, with α of 0.22 eV Å roughly along [3 1 1], 0.09 roughly along [3 −3 −1], and next to nothing at right angles to both, which doesn't count as the edge's."]}, "run_times": {"this_property": ["r²SCAN single point, 2 runs (11 atoms): 10 s (3×3×3 k-mesh) and 20 s (5×5×5 k-mesh) on 4 vCPUs (AMD EPYC).", "r²SCAN single point with band energies, 3 runs (11 atoms, 3×3×3 k-mesh): from 16 s (bands at 18 k-points) to 32 s (bands at 50 k-points) on 4 vCPUs (AMD EPYC), summing to 64 s.", "r²SCAN+SOC single point with band energies (11 atoms, 3×3×3 k-mesh, with a search for the band edges over many further k-points): 37 s on 16 vCPUs (AMD EPYC).", "Together these used 16 vCPU-minutes."]}}